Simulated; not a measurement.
{"formula": "Co6Al5Si", "space_group": "Cmmm", "property": "surface energy and work function", "of": {"face": "(0 0 1)", "terminations": ["3 Co, with Al2Si at 1.36 Å beneath it as cut", "3 Al, with 3 Co at 1.42 Å beneath it as cut"]}, "method": {"name": "r²SCAN on a slab", "program": "dft", "known_error": "In our r²SCAN tests on four faces of Fe and Ni, work functions were 0.25 to 1.0 eV too low, and Fe's mean surface energy matched measurement; other magnets' are untested."}, "notes": ["Those differ slightly, which adds to the error of any difference between the runs, and can by itself fail a check.", "The slab was started in the crystal's magnetic order, and no other was tried at the face.", "The surface stress is rough: in our test on one face of a metal, it went from 0.8 to 1.9 N/m with the mesh and the thickness.", "The moments are sizes, for each element's outermost atoms, however deep those lie. Each is within a sphere whose radius is about 0.4 of its atom's shortest bond, so a change in that bond at the face changes the value by that alone.", "The cut breaks 49.6 Co–Al (2.42 to 2.49 Å), 12.4 Co–Co (2.82 to 2.88 Å), 8.3 Al–Al (2.77 Å) and 4.1 Al–Si (2.77 Å) bonds per nm², for the two new faces together.", "The slab's two sides differ, so its energy and stress are their means, and any pair of numbers is in the order of the terminations.", "The slab is bare and stoichiometric. A learned potential (PET-OMat) chose its cut and starting positions, from which r²SCAN relaxed it, with its middle held. A reconstruction may have been missed, and no other thickness was tried.", "The remaining notes are on the crystal's structure and ground state.", "r²SCAN can give a metal moments that are too large, or that the real one lacks, and can choose the wrong order."], "values": {"mean_surface_energy_J_per_m2": 2.75, "work_function_eV": [4.34, 3.91], "mean_tensile_surface_stress_averaged_over_directions_N_per_m": 3.3, "outer_atoms_move_out_from_slab_middle_A": [{"Co": 0.14}, {"Al": -0.02}], "moment_within_spheres_of_topmost_atoms_μB": [{"Co": 1.76}, {"Co": 0.9}], "their_moment_within_spheres_in_the_crystal_μB": [{"Co": 0.67}, {"Co": 0.67}]}, "structure": {"cell": {"a": 4.016, "b": 12.056, "c": 5.549}, "sites": [["Co", "4k", 0, 0, 0.2591], ["Co", "8n", 0, 0.3372, 0.2541], ["Al", "2b", 0.5, 0, 0], ["Al", "4i", 0, 0.1672, 0], ["Al", "4j", 0, 0.169, 0.5], ["Si", "2c", 0.5, 0, 0.5]], "relaxed_in": "r²SCAN", "starting_structure": "a calculated one from the Alexandria database", "slab": {"atoms": 24, "thickness_A": 11.1, "surface_cell": {"a": 4.02, "b": 6.35, "gamma": 108.4}}}, "ground_state": {"method": "r²SCAN", "program": "dft", "energy_above_hull_meV_per_atom": 0, "magnetic_order": "antiferromagnetic"}, "notes_on_the_results": {"notes": ["Another cut of this face gives 2.99 J/m²."]}, "run_times": {"this_property": ["The learned potential PET-OMat, first guess at the structure, which DFT may not use (12 atoms): 8 s on 4 vCPUs (AMD EPYC).", "The learned potential PET-OMat, screening and relaxations of candidate slabs, 4 runs: from 50 s (at most 96 atoms, 1 face) to 1.8 min (at most 96 atoms, 13 faces) on 16 vCPUs, summing to 5.2 min.", "r²SCAN relaxation in a fixed cell (24 atoms, 63 k-points, spin-polarised, cell with vacuum, 5 steps): 2.7 min on 4 vCPUs (Intel Xeon 6975P-C).", "r²SCAN single point (24 atoms, 140 k-points, spin-polarised, cell with vacuum): 3.9 min on 4 vCPUs (AMD EPYC 9R45).", "r²SCAN single point (12 atoms, 1,540 k-points, spin-polarised): 25 min on 4 vCPUs (Intel Xeon Platinum 8488C).", "r²SCAN relaxation in a fixed cell, 4 runs (spin-polarised, cell with vacuum): from 80 s (24 atoms, 81 k-points, 7 steps) to 6.8 min (72 atoms, 25 k-points, 5 steps) on 16 vCPUs (AMD EPYC), summing to 14 min.", "r²SCAN single point, 8 runs (spin-polarised): from 59 s (12 atoms, 2,352 k-points) to 6.6 min (72 atoms, 49 k-points, cell with vacuum) on 16 vCPUs (AMD EPYC), summing to 25 min.", "Together these used 14 vCPU-hours.", "These runs were for 5 cuts of its faces together."]}}